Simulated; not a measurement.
{"formula": "Gd3YV4O16", "space_group": "C222", "property": "magnetic ground state among collinear orders", "method": {"name": "r²SCAN", "program": "dft", "known_error": "On compounds whose moments are Gd's in our tests, it told rightly whether a magnet has a net moment or is an antiferromagnet in 74 of 88, and gave a net moment to 14 of the 68 antiferromagnets. Its competing phases and elements may have used any of our builds. Put on one zero, their energies agreed within 0.13 meV per atom in nine of ten, but about one magnetic run in fifty ended in another state."}, "notes": ["The moments are spins alone, and a site's is that within a sphere whose radius is about 0.4 of its atom's shortest bond.", "A label such as Gd1 counts that element's sites, in the structure's order.", "In a wide-gap oxide of Ti, V, Nb, Ta, Mo or W, the gap in r²SCAN is typically 0 to 15% below the measured edge of absorption, by our tests."], "caution": "Some of these results are doubtful; see the notes after them.", "values": {"magnetic_order": "ferrimagnetic", "kind_of_order_is_decided_in_this_method": false, "net_moment_μB_per_formula_unit": 7.0, "magnetisation_T": 0.25, "site_moments_μB": {"Gd1": -6.88, "Gd2": 6.87}, "list_of_orders": [{"order": "the ground state's order (spins opposed in all of the Gd1–Gd2 pairs at 3.94 Å, none of the Gd2–Gd2 pairs at 5.97 Å and none of the Gd1–Gd1 pairs at 5.99 Å)", "energy_meV_per_magnetic_atom": -0.8}, {"order": "spins opposed in all of the Gd1–Gd2 pairs at 3.94 Å, all of the Gd2–Gd2 pairs at 5.97 Å and none of the Gd1–Gd1 pairs at 5.99 Å", "energy_meV_per_magnetic_atom": -0.8}, {"order": "spins opposed in half of the Gd1–Gd2 pairs at 3.94 Å, all of the Gd2–Gd2 pairs at 5.97 Å and none of the Gd1–Gd1 pairs at 5.99 Å", "energy_meV_per_magnetic_atom": -0.4}, {"order": "parallel spins", "energy_meV_per_magnetic_atom": 0}]}, "structure": {"cell": {"a": 6.326, "b": 10.171, "c": 10.174}, "sites": [["Gd", "2a", 0, 0, 0], ["Gd", "4k", 0.25, 0.25, 0.2512], ["Y", "2c", 0.5, 0, 0.5], ["V", "2b", 0, 0.5, 0], ["V", "2d", 0, 0, 0.5], ["V", "4k", 0.25, 0.25, 0.7475], ["O", "8l", 0.0784, 0.1589, 0.8395], ["O", "8l", 0.0785, 0.3423, 0.6562], ["O", "8l", 0.1722, 0.4086, 0.0913], ["O", "8l", 0.1737, 0.0908, 0.4091]], "relaxed_in": "r²SCAN", "starting_structure": "a calculated one from the Materials Project"}, "ground_state": {"method": "r²SCAN", "program": "dft", "energy_above_hull_meV_per_atom": 1}, "notes_on_the_results": {"notes": ["By their coarse meshes of k-points, the list's energies can be several meV off.", "The lowest orders that were compared lie within 1 meV per magnetic atom of each other, so in this method the crystal would order only below about 10 K, if at all, unless other pairs of spins couple more strongly.", "The magnetic order is undecided, since the lowest states are too close to rank with confidence. One of them has opposed spins and no net moment, and the values are for another. Spins are opposed in all of the Gd1–Gd2 pairs at 3.94 Å.", "This is the lowest state found from ten collinear starts. The list's distances and energies, per Gd, are from rougher runs with fewer k-points, on the structure relaxed from parallel spins. With the full k-points, and relaxed only where that promised a gain, this state lies 0.8 meV per Gd below parallel spins. Relaxing this order promised next to no gain, so its structure is the one to which the parallel start relaxed. In the rougher runs, an opposed order at −0.4 meV per Gd has a gap in r²SCAN that is 0.05 eV wider than parallel spins'. The list leaves out further states, from −0.4 up."]}}